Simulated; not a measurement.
{"formula": "MgZnSe2", "space_group": "P-4m2", "property": "a dopant's or impurity's charge states, levels and formation energy", "of": {"defect": "Nb on Zn's site"}, "series": ["Guests on Zn's site in MgZnSe2 (P-4m2)", "Nb on Zn's site in different crystals"], "results": {"r²SCAN+rVV10": {"method": {"name": "r²SCAN+rVV10 supercell at one k-point, searched from several starting structures in PBEsol, corrected for its size, and set against HSE06's band edges, with the energies of the states that are stable or nearly so from a larger supercell of 96 atoms", "program": "VASP 6.6.1 for the supercells and the alignment of the band edges, and our DFT code for the host's permittivities, gap in HSE06 and competing phases, with our own scripts for the search, the relaxations and the size correction", "known_error": "As it's run here, against 33 measured levels of 4d and 5d metals on a site (21 in Si or Ge), this method was 0.18 eV off on average, or 14% of the gap (35% at worst), and mostly too high, where guessing mid-gap is 26% off. Any that it didn't find in the gap (5) count as at its edge. That passed our mark. The tests of the method as it's run here weren't blind: the calculation, and our rules for which values count, were refined after results on those cases had been seen, though nothing was fitted to them. Formation energies were checked only for 8 interstitial 3d metals in Si, and were 0.43 eV (16%) from measured ones on average, and mostly too low.", "formation_energies": "They are VASP's, all shifted by under 0.01 eV, which is our DFT code's difference from it on single points at a charge of +1, each with its own elements. That is because VASP's PAW files here are lighter."}, "values": {"host_band_gap_in_HSE06_eV": 2.94, "stable_charges": [3, 2, 1, 0], "transition_levels": [{"charges": "+3/+2", "above_valence_band_eV": 0.22, "below_conduction_band_eV": 2.72}, {"charges": "+2/+1", "above_valence_band_eV": 0.81, "below_conduction_band_eV": 2.13}, {"charges": "+1/0", "above_valence_band_eV": 2.48, "below_conduction_band_eV": 0.47}], "formation_energy_with_fermi_level_at_valence_band_top_eV": {"+3": -0.75, "+2": -0.53, "+1": 0.28, "0": 2.75, "-1": 5.95}, "formation_energy_with_fermi_level_in_mid_gap_eV": 1.75, "growth_for_these_energies": {"favours_the_defect": "most", "chemical_potentials_from_elements_at_0_K_eV": {"Nb": -0.41, "Zn": -0.16}, "in_equilibrium_with": ["the phases into which the crystal would decompose, in its place", "solid NbZn₂ from the Materials Project", "solid ZnSe from the Materials Project", "solid Nb₃Se₄ from the Materials Project"]}, "unpaired_electrons": {"+3": 0, "+2": 1, "+1": 2, "0": 3}, "capture_of_a_carrier": {"charge_before": 2, "captures": "electron", "zero_phonon_line_eV": 2.13, "relaxation_energy_eV": 0.39, "mean_phonon_energy_meV": 29, "huang_rhys_factor": 13.3, "classical_barrier_to_nonradiative_capture_eV": 1.95, "emission_peak_if_radiative_eV": 1.74, "emission_width_at_300_K_eV": 0.35}}, "bader_charges": {"method": "Bader's partition of r²SCAN+rVV10's density in our DFT code, on VASP's structures and spins, in units of e. They are usually much smaller than formal charges.", "by_the_cell's_charge": {"+3": {"guest": 1.8, "atom_that_it_replaces": 0.85, "nearest_neighbours": [{"element": "Se", "count": 4, "mean_charge": -1.04, "in_the_perfect_crystal": -1.25}]}, "+2": {"guest": 1.66, "atom_that_it_replaces": 0.85, "nearest_neighbours": [{"element": "Se", "count": 4, "mean_charge": -1.14, "in_the_perfect_crystal": -1.25}]}, "+1": {"guest": 1.47, "atom_that_it_replaces": 0.85, "nearest_neighbours": [{"element": "Se", "count": 4, "mean_charge": -1.24, "in_the_perfect_crystal": -1.25}]}, "0": {"guest": 1.19, "atom_that_it_replaces": 0.85, "nearest_neighbours": [{"element": "Se", "count": 4, "mean_charge": -1.33, "in_the_perfect_crystal": -1.25}]}}}, "second_code": {"method": "Our DFT code repeated the stable states in r²SCAN+rVV10 as single points on VASP's structures and spins, with its own PAW files and its own energies of the elements. It then searched each for a lower electronic state, with the spin free and the atoms held. The structures, the band edges, any change in a larger supercell and any hydrogen-like estimate are taken from the first calculation, so those aren't checked.", "levels_above_valence_band": {"(+3/+2)": {"VASP_eV": 0.22, "dft_eV": 0.23, "difference_as_percent_of_the_gap": 0.2}, "(+2/+1)": {"VASP_eV": 0.81, "dft_eV": 0.82, "difference_as_percent_of_the_gap": 0.4}, "(+1/0)": {"VASP_eV": 2.48, "dft_eV": 2.48, "difference_as_percent_of_the_gap": 0.2}}, "formation_energy_from_the_elements_in_mid_gap": {"VASP_eV": 1.5, "dft_eV": 1.5, "difference_as_percent": 0.1}, "search_by_charge": {"+3": "It found no state more than 0.05 eV lower.", "+2": "It found no state more than 0.05 eV lower.", "+1": "It found no state more than 0.05 eV lower.", "0": "It found no state more than 0.05 eV lower."}}, "g0w0": {"method": "Our DFT code ran G₀W₀ from r²SCAN, without spin–orbit coupling, on the host's own cell, with a k-mesh of 4×4×3, and on the defect's closed shells, with the supercell's 48 sites and one k-point. A closed shell's quasiparticle gives the level with the atoms held, and our own code corrects that for the cell's size, taking its charge as a point. VASP's energy of the relaxation that follows is added where an electron leaves, and subtracted where one arrives. A level that takes several electrons at once is the mean of its steps. These levels weren't converged in the cell's size or checked against measurements, and a d or f level can depend strongly on the functional from which G₀W₀ starts.", "host's_gap_eV": 3.52, "levels": {"(+3/+2)": {"r²SCAN+rVV10's_level_as_percent_of_HSE06's_gap": 8, "G₀W₀'s_level_above_its_valence_band_eV": 0.54, "as_percent_of_its_gap": 15, "steps": [{"from_charge": 3, "to_charge": 2, "G₀W₀'s_level_with_the_atoms_held_eV": 0.76, "r²SCAN+rVV10's_relaxation_energy_eV": 0.3, "change_in_a_larger_supercell_eV": 0.08}]}}}}, "HSE06": {"method": {"name": "HSE06 supercell at one k-point, with the atoms relaxed from where r²SCAN+rVV10 left them after a search in PBEsol, and also from where the other hybrid did, and corrected for its size, with r²SCAN+rVV10's changes of energy in a larger supercell of 96 atoms", "program": "Our DFT code, after the semilocal runs in VASP 6.6.1, with our own scripts for the search, the relaxations and the size correction", "known_error": "As it's run here, against 33 measured levels of 4d and 5d metals on a site (21 in Si or Ge), this method was 0.12 eV off on average, or 10% of the gap (32% at worst), and mostly too high, where guessing mid-gap is 26% off. Any that it didn't find in the gap (6) count as at its edge. That passed our mark. The tests of the method as it's run here weren't blind: the calculation, and our rules for which values count, were refined after results on those cases had been seen, though nothing was fitted to them."}, "values": {"host_band_gap_eV": 2.94, "stable_charges": [3, 2, 1, 0], "transition_levels": [{"charges": "+3/+2", "above_valence_band_eV": 0.12, "below_conduction_band_eV": 2.82}, {"charges": "+2/+1", "above_valence_band_eV": 0.73, "below_conduction_band_eV": 2.21}, {"charges": "+1/0", "above_valence_band_eV": 2.45, "below_conduction_band_eV": 0.49}], "capture_of_a_carrier": {"charge_before": 2, "captures": "electron", "zero_phonon_line_eV": 2.21, "relaxation_energy_eV": 0.41, "mean_phonon_energy_meV": 30, "huang_rhys_factor": 13.7, "classical_barrier_to_nonradiative_capture_eV": 1.98, "emission_peak_if_radiative_eV": 1.8, "emission_width_at_300_K_eV": 0.36}}}, "DD-RSH-CAM": {"method": {"name": "DD-RSH-CAM supercell at one k-point, with the atoms relaxed from where r²SCAN+rVV10 left them after a search in PBEsol, and corrected for its size, with r²SCAN+rVV10's changes of energy in a larger supercell of 96 atoms", "program": "Our DFT code, after the semilocal runs in VASP 6.6.1, with our own scripts for the search, the relaxations and the size correction", "known_error": "As it's run here, against 31 measured levels of 4d and 5d metals on a site (21 in Si or Ge), this method was 0.17 eV off on average, or 13% of the gap (32% at worst), and mostly too high, where guessing mid-gap is 25% off. Any that it didn't find in the gap (6) count as at its edge. That passed our mark. It gave no value for 2 more. The tests of the method as it's run here weren't blind: the calculation, and our rules for which values count, were refined after results on those cases had been seen, though nothing was fitted to them."}, "values": {"host_band_gap_eV": 3.75, "stable_charges": [3, 2, 1, 0], "transition_levels": [{"charges": "+3/+2", "above_valence_band_eV": 0.34, "below_conduction_band_eV": 3.42}, {"charges": "+2/+1", "above_valence_band_eV": 0.93, "below_conduction_band_eV": 2.82}, {"charges": "+1/0", "above_valence_band_eV": 2.85, "below_conduction_band_eV": 0.91}], "capture_of_a_carrier": {"charge_before": 2, "captures": "electron", "zero_phonon_line_eV": 2.82, "relaxation_energy_eV": 0.42, "mean_phonon_energy_meV": 31, "huang_rhys_factor": 13.6, "classical_barrier_to_nonradiative_capture_eV": 3.48, "emission_peak_if_radiative_eV": 2.4, "emission_width_at_300_K_eV": 0.36}}}}, "agreement": "The functionals r²SCAN+rVV10, HSE06 and DD-RSH-CAM agree that this defect can turn positive (a donor level), and that it is stable at a charge of +3, +2, +1 and 0. A level counts here however deep it is, and needn't dope the crystal. Of the levels that can be compared, (+1/0) differs most: r²SCAN+rVV10, HSE06 and DD-RSH-CAM put it 84%, 83% and 76% of the way up their gaps, and differ by 8% of the gap. These results aren't independent: the hybrids start from r²SCAN+rVV10's structures and spins, or from each other's, and try no other charge, and r²SCAN+rVV10 takes HSE06's band edges.", "formation_energy_from_the_elements_in_mid_gap": {"about": "The guest comes from its element at 0 K, and any atom that it replaces returns to its own, so no compound limits their chemical potentials. The Fermi level is in the middle of HSE06's gap, and each method has its own lowest charge there. The elements have r²SCAN's structures and magnetic orders in each method, but for weak moments and moves worth under 0.05 eV, and any change that r²SCAN found in a larger supercell is added in each. Unless it's noted otherwise, the r²SCAN and rev-vdW-DF2 values are VASP's, shifted by our DFT code's difference from it on single points in r²SCAN. The HSE06 value comes from the same code and supercells as its levels, with no dispersion forces. The rev-vdW-DF2 value comes from single points in VASP on r²SCAN's structures and spins, at each charge within 0.5 eV of the lowest in r²SCAN. HSE06's and rev-vdW-DF2's formation energies haven't been checked against measurements. HSE06's value rests on elemental Nb, and a hybrid is poorly suited to a metal with partly filled d bands.", "r²SCAN+rVV10": {"program": "VASP, shifted towards our DFT code", "charge": 1, "energy_eV": 1.5}, "HSE06": {"program": "our DFT code", "charge": 1, "energy_eV": 1.46, "by_charge_with_fermi_level_at_valence_band_top_eV": {"+3": -0.86, "+2": -0.74, "+1": -0.01, "0": 2.44}}, "rev-vdW-DF2": {"program": "VASP, shifted towards our DFT code", "charge": 1, "energy_eV": 1.96}, "agreement": {"on_the_sign": "they agree", "spread_eV": 0.5, "spread_as_percent_of_the_mean_size": 30}}, "explaining_quantities": {"about": "These are for the first supercell, and the charges that came out stable, except those whose energy is only an estimate. Each functional relaxes from the last one's structure, and stops once it's predicted to gain under 8 meV more (16 in r²SCAN, after its first step), so distances may be a few hundredths of an Å off its own minimum, or still the last one's. One k-point can split bonds that should be equal, by as much as 6% for a soft centre in a narrow gap, and so a splitting of that size doesn't show a real distortion. A guest's move off its site may be false too. Orbitals are Kohn–Sham ones at the supercell's one k-point, which misses the band edges, and count from that functional's own valence-band top with no correction for the cell's charge, so they aren't transition levels. The nearest atoms needn't all be bonded.", "host_band_edges_on_r²SCAN+rVV10's_structure_with_the_mean_potentials_aligned": {"r²SCAN+rVV10": {"valence_band_top_eV": 0.0, "conduction_band_bottom_eV": 2.42}, "HSE06": {"valence_band_top_eV": -0.35, "conduction_band_bottom_eV": 2.6}}, "host_static_permittivity_in_r²SCAN_principal_values": [7.8, 8.1, 8.1], "r²SCAN+rVV10": {"moments_and_shares": "within VASP's atomic spheres", "nearest_atoms_of_the_replaced_atom_Å": {"Se": [2.47, 2.47, 2.47, 2.47]}, "by_charge": {"+3": {"no_atom_moved_in_this_functional": true, "nearest_atoms_Å": {"Se": [2.42, 2.42, 2.43, 2.43]}, "guest_off_its_site_Å": 0.02, "largest_move_of_a_host_atom_Å": 0.27, "the_cell's_moment_μB": 0, "highest_filled_orbital": {"eV": -0.35, "percent_on_the_guest": 0}, "lowest_empty_orbital": {"eV": 0.91, "percent_on_the_guest": 71}}, "+2": {"no_atom_moved_in_this_functional": true, "nearest_atoms_Å": {"Se": [2.47, 2.47, 2.47, 2.47]}, "guest_off_its_site_Å": 0.01, "largest_move_of_a_host_atom_Å": 0.19, "the_cell's_moment_μB": 1, "moment_on_the_guest_μB": 0.74, "highest_filled_orbital": {"eV": 0.55, "percent_on_the_guest": 68}, "lowest_empty_orbital": {"eV": 1.13, "percent_on_the_guest": 76}}, "+1": {"nearest_atoms_Å": {"Se": [2.57, 2.57, 2.57, 2.57]}, "guest_off_its_site_Å": 0.01, "largest_move_of_a_host_atom_Å": 0.11, "the_cell's_moment_μB": 2, "moment_on_the_guest_μB": 1.46, "highest_filled_orbital": {"eV": 0.95, "percent_on_the_guest": 77}, "lowest_empty_orbital": {"eV": 2.39, "percent_on_the_guest": 72}}, "0": {"nearest_atoms_Å": {"Se": [2.64, 2.64, 2.64, 2.64]}, "guest_off_its_site_Å": 0.08, "largest_move_of_a_host_atom_Å": 0.26, "the_cell's_moment_μB": 3, "moment_on_the_guest_μB": 1.97, "highest_filled_orbital": {"eV": 2.28, "percent_on_the_guest": 74}, "lowest_empty_orbital": {"eV": 2.89, "percent_on_the_guest": 70}}}}, "HSE06": {"moments_and_shares": "Hirshfeld's and Voronoi's, in our DFT code", "nearest_atoms_of_the_replaced_atom_Å": {"Se": [2.47, 2.47, 2.47, 2.47]}, "by_charge": {"+3": {"nearest_atoms_Å": {"Se": [2.41, 2.41, 2.41, 2.41]}, "guest_off_its_site_Å": 0.01, "largest_move_of_a_host_atom_Å": 0.28, "the_cell's_moment_μB": 0, "highest_filled_orbital": {"eV": -0.38, "percent_on_the_guest": 0}, "lowest_empty_orbital": {"eV": 1.58, "percent_on_the_guest": 56}}, "+2": {"nearest_atoms_Å": {"Se": [2.46, 2.46, 2.46, 2.46]}, "guest_off_its_site_Å": 0.01, "largest_move_of_a_host_atom_Å": 0.18, "the_cell's_moment_μB": 1, "moment_on_the_guest_μB": 0.82, "highest_filled_orbital": {"eV": 0.39, "percent_on_the_guest": 50}, "lowest_empty_orbital": {"eV": 1.83, "percent_on_the_guest": 62}}, "+1": {"nearest_atoms_Å": {"Se": [2.54, 2.54, 2.54, 2.54]}, "guest_off_its_site_Å": 0.01, "largest_move_of_a_host_atom_Å": 0.09, "the_cell's_moment_μB": 2, "moment_on_the_guest_μB": 1.63, "highest_filled_orbital": {"eV": 0.79, "percent_on_the_guest": 60}, "lowest_empty_orbital": {"eV": 3.09, "percent_on_the_guest": 51}}, "0": {"nearest_atoms_Å": {"Se": [2.61, 2.61, 2.61, 2.62]}, "guest_off_its_site_Å": 0.11, "largest_move_of_a_host_atom_Å": 0.25, "the_cell's_moment_μB": 3, "moment_on_the_guest_μB": 2.31, "highest_filled_orbital": {"eV": 2.3, "percent_on_the_guest": 58}, "lowest_empty_orbital": {"eV": 3.58, "percent_on_the_guest": 46}}}}, "DD-RSH-CAM": {"moments_and_shares": "Hirshfeld's and Voronoi's, in our DFT code", "nearest_atoms_of_the_replaced_atom_Å": {"Se": [2.48, 2.48, 2.48, 2.48]}, "by_charge": {"+3": {"nearest_atoms_Å": {"Se": [2.4, 2.4, 2.41, 2.41]}, "guest_off_its_site_Å": 0.01, "largest_move_of_a_host_atom_Å": 0.27, "the_cell's_moment_μB": 0, "highest_filled_orbital": {"eV": -0.4, "percent_on_the_guest": 0}, "lowest_empty_orbital": {"eV": 2.27, "percent_on_the_guest": 56}}, "+2": {"nearest_atoms_Å": {"Se": [2.47, 2.47, 2.47, 2.47]}, "guest_off_its_site_Å": 0.01, "largest_move_of_a_host_atom_Å": 0.18, "the_cell's_moment_μB": 1, "moment_on_the_guest_μB": 0.84, "highest_filled_orbital": {"eV": 0.17, "percent_on_the_guest": 44}, "lowest_empty_orbital": {"eV": 2.5, "percent_on_the_guest": 62}}, "+1": {"nearest_atoms_Å": {"Se": [2.54, 2.54, 2.54, 2.54]}, "guest_off_its_site_Å": 0.01, "largest_move_of_a_host_atom_Å": 0.09, "the_cell's_moment_μB": 2, "moment_on_the_guest_μB": 1.66, "highest_filled_orbital": {"eV": 0.53, "percent_on_the_guest": 54}, "lowest_empty_orbital": {"eV": 3.84, "percent_on_the_guest": 50}}, "0": {"nearest_atoms_Å": {"Se": [2.61, 2.61, 2.61, 2.62]}, "guest_off_its_site_Å": 0.13, "largest_move_of_a_host_atom_Å": 0.26, "the_cell's_moment_μB": 3, "moment_on_the_guest_μB": 2.36, "highest_filled_orbital": {"eV": 2.28, "percent_on_the_guest": 58}, "lowest_empty_orbital": {"eV": 4.37, "percent_on_the_guest": 44}}}}}, "structure": {"host": {"relaxed_in": "r²SCAN+rVV10", "relaxed_by": "our DFT code", "cell": {"a": 4.081, "c": 5.816}, "sites": [["Mg", "1a", 0, 0, 0], ["Zn", "1c", 0.5, 0.5, 0.5], ["Se", "2g", 0, 0.5, 0.2628]], "starting_structure": "an ordered model of a disordered alloy, made by putting other elements into a structure from the Materials Project or the Crystallography Open Database and relaxing it with the learned potential PET-OMat"}, "defect_in_r²SCAN+rVV10": {"supercell_vectors_Å": [[-4.081, -8.161, -5.816], [4.081, -8.161, 5.816], [-8.161, 4.081, 5.816]], "the_16_nearest_atoms_from_the_guest_by_charge_Å": {"+3": [["Se", 2.03, 0.02, -1.32], ["Se", -2.02, 0.0, -1.34], ["Se", 0.01, -2.05, 1.3], ["Se", 0.0, 2.04, 1.32], ["Mg", -2.11, -2.03, 2.96], ["Mg", 2.13, 2.01, 2.97], ["Mg", 2.13, -2.02, 2.97], ["Mg", 2.04, -2.1, -2.99], ["Mg", -2.12, 2.01, 3.0], ["Mg", -1.98, -2.13, -3.01], ["Mg", -2.0, 2.13, -3.01], ["Mg", 2.03, 2.14, -3.0], ["Zn", -4.27, 0.01, 0.14], ["Zn", 0.02, -4.29, -0.17], ["Zn", 4.3, 0.01, 0.16], ["Zn", 0.01, 4.3, -0.15]], "+2": [["Se", 2.09, 0.01, -1.32], ["Se", -2.08, 0.0, -1.34], ["Se", 0.0, -2.1, 1.32], ["Se", -0.01, 2.09, 1.33], ["Mg", 2.09, 2.02, 2.95], ["Mg", 2.09, -2.04, 2.95], ["Mg", 2.04, -2.08, -2.95], ["Mg", -2.08, -2.04, 2.96], ["Mg", -2.01, -2.1, -2.98], ["Mg", -2.01, 2.09, -2.98], ["Mg", -2.08, 2.02, 2.98], ["Mg", 2.04, 2.1, -2.96], ["Zn", -4.2, 0.0, 0.1], ["Zn", 0.0, 4.22, -0.11], ["Zn", 0.02, -4.23, -0.12], ["Zn", 4.23, 0.0, 0.12]], "+1": [["Se", 0.0, -2.14, 1.42], ["Se", 0.0, 2.14, 1.42], ["Se", 2.13, 0.01, -1.43], ["Se", -2.13, 0.0, -1.44], ["Mg", 2.09, -2.05, 2.94], ["Mg", 2.08, 2.05, 2.94], ["Mg", -2.08, 2.05, 2.95], ["Mg", 2.05, -2.08, -2.95], ["Mg", -2.09, -2.06, 2.95], ["Mg", -2.04, 2.08, -2.97], ["Mg", -2.05, -2.08, -2.96], ["Mg", 2.06, 2.09, -2.96], ["Zn", 0.0, 4.17, -0.06], ["Zn", 0.01, -4.17, -0.06], ["Zn", 4.17, 0.0, 0.04], ["Zn", -4.17, -0.01, 0.03]], "0": [["Se", -2.26, -0.01, -1.36], ["Se", 0.06, 2.17, 1.5], ["Se", 0.03, -2.16, 1.51], ["Se", 2.29, 0.02, -1.31], ["Mg", -2.03, 2.05, -2.86], ["Mg", 2.11, -2.03, -2.82], ["Mg", -2.04, -2.07, -2.86], ["Mg", 2.12, 2.06, -2.84], ["Mg", -2.01, 2.03, 2.96], ["Zn", 0.06, -4.14, 0.06], ["Zn", 0.01, 4.14, 0.04], ["Mg", -2.04, -2.05, 2.99], ["Mg", 2.1, -2.04, 2.97], ["Mg", 2.11, 2.04, 2.98], ["Zn", -4.21, -0.01, 0.1], ["Zn", 4.28, 0.02, 0.11]]}}}, "notes": {"on all the methods": ["Charges from +3 to −3 were calculated, in a supercell of 48 atoms whose images lie 10.8 Å apart. There, at one mean-value k-point, away from Γ, VASP relaxed 69 defect structures with PBEsol, and then, with r²SCAN+rVV10, the best at each charge that the defect held. A relaxation stops, often at its first step in the second functional, once it is predicted to gain under 4 meV more in the first or 8 meV in the second (16 after its first step), and that gain is counted. One that runs out of steps may have up to 50 meV left. The size correction (after Kumagai and Oba) uses a static permittivity of 7.8 to 8.1 by axis. Of the structures in PBEsol, 28 began from random distortions, at charges of +3, +2, +1, 0 and −1. Where PBEsol left other forms near the best there, the lowest few were relaxed in r²SCAN+rVV10 too. Last, seven in PBEsol began from the best structure of a nearby charge. That stage found no clearly lower state that is counted. Since the first supercell's size can decide between close structures, one more of them, at a charge of 0, was relaxed in r²SCAN+rVV10 in a larger one too. No clearly lower state came of that.", "Only the nearest neighbours are listed, so longer bonds may be left out.", "Every value leaves out spin–orbit coupling, which in r²SCAN+rVV10 narrows the host's gap by 0.12 eV (5%).", "The host was relaxed with its symmetry kept. On a coarser k-mesh that both codes took, VASP's gap with the supercell's PAW files differs from our DFT code's in HSE06 by −0.015 eV (−0.5%), and in DD-RSH-CAM by −0.023 eV (−0.6%).", "DD-RSH-CAM's share of exact exchange comes from the electronic permittivity in r²SCAN, and wasn't made self-consistent. Fitted to the screening in the random-phase approximation on r²SCAN's bands, its inverse range is 1.19 Å⁻¹.", "The search can still miss a lower structure. In 91 settled defects of a random sample, twelve further random starting structures at each charge that they held lowered the least energy at some Fermi level by over 0.1 eV in 11, in r²SCAN's first supercell. The median of those falls was 0.4 eV (17% of the gap), and the largest 1.9 eV. Counting unstable charges too, 27 of 424 states fell by over 0.1 eV. This record's values include no such further random structures.", "To scale any error here, 0.1 eV is 3.4% of this crystal's gap in HSE06. The tests and other runs of ours that the methods' notes cite mostly used earlier builds of the programs."], "on r²SCAN+rVV10": ["Aligned by the mean electrostatic potential, HSE06's valence-band top lies 0.35 eV below r²SCAN+rVV10's, and its conduction-band bottom 0.18 eV above r²SCAN+rVV10's, whose gap is 2.42 eV with the supercell's settings. Unless it is said below, a deep level stays put while those edges move, so its depth changes by that edge's shift.", "With r²SCAN+rVV10, VASP also relaxed the states that are stable or nearly so in a larger supercell, of 96 atoms whose images lie 14.2 Å apart, and corrected them likewise. That changed their energies by −0.05 eV at +3, +0.03 eV at +2, +0.06 eV at +1, +0.02 eV at 0 and 0.00 eV at −1. The results include those changes, while the structures and the relaxation that follows a capture are the first cell's. Any other charge takes the change of the nearest one that was repeated. Counting from the valence-band top, the first cell alone gave (+3/+2) at 0.14 eV; (+2/+1) at 0.77 eV; (+1/0) at 2.52 eV.", "No negative state was found to be stable in the gap (though the crossing (0/−1) lies only 0.26 eV inside the conduction band).", "At a charge of +3, it has 4 Se at 2.43 Å, where Zn had 4 Se at 2.46 Å. At a charge of +2, with one unpaired electron and 89% of the atoms' spin on one Nb, it has 4 Se at 2.47 Å, where Zn had 4 Se at 2.46 Å. At a charge of +1, with two unpaired electrons and 93% of the atoms' spin on one Nb, it has 4 Se at 2.57 Å, where Zn had 4 Se at 2.46 Å. At a charge of 0, with three unpaired electrons and 94% of the atoms' spin on one Nb, it has 4 Se at 2.64 Å, where Zn had 4 Se at 2.46 Å.", "These energies put the crystal 29 meV per atom above its competing phases of other formulas, which is within the functional's error, so it is taken as level with them, which narrows the chemical potentials' range or fixes them.", "At a charge of +2 the defect can capture an electron from the conduction-band bottom, which frees 2.13 eV. The atoms then move, by 2.6 amu^½ Å in mass-weighted distance, and give 0.39 eV to phonons, so the emission peaks at 1.74 eV. Of that relaxation, 0.12 eV is the correction for the cell's size, mostly for the ions' polarisation beyond it. The motion and its forces are only those within the cell. By the forces that set off that motion, the phonons' mean energy is 29 meV, and so the Huang–Rhys factor is 13. That makes the band 0.25 eV wide at half its height in the cold, and 0.35 eV at 300 K. The two states' parabolas cross 2.0 eV up, which is the classical barrier to capture without light. Any error in HSE06's gap passes into these energies. Stiff modes rule the phonons' mean energy, so the Huang–Rhys factor is a lower bound. This isn't the light of a transition within Nb's own d or f shells, which wasn't calculated. In our tests of an earlier version of this method in GaN, emission peaks were 0.15 to 0.9 eV too low, or 4 to 26% of its gap.", "Where Nb has a partly filled d or f shell, its levels are less sure, since r²SCAN misplaces such a shell. That near the valence-band top, and at so high a charge, (+3/+2) may not lie in the gap at all, given the error of the correction for the cell's size.", "With the Fermi level at the valence-band top, the formation energy is 9.65 eV at a charge of −2 and 13.26 eV at −3. By these runs those charges are never stable, and in a larger cell the defect may not keep them.", "With the Fermi level less than 0.26 eV above the valence-band top its energy is below zero, so it would form until it had pushed the Fermi level back.", "The size correction reaches 2.5 eV in the first supercell, so the energy at a charge of +3 is less sure. The level (+3/+2) lies inside r²SCAN's own valence band, and would leave the gap if it moved with that edge to HSE06's. HSE06 often makes so wide a gap too narrow, by a few tenths of an eV or, in the widest, by over 2 eV, so levels may lie further from one edge or both than is given, and one just inside the true gap may be missed. The edges' error also passes into the formation energies of charged states, and of those with a shallow or localised carrier.", "The chemical potentials rest on energies at 0 K in r²SCAN+rVV10, by our DFT code, of the elements, the host and any competing phases, each relaxed within its symmetry and searched for lower magnetic states in small cells. Those phases were picked from lists of known and predicted crystals by earlier calculations and learned potentials' estimates, so one may have been missed. Unmeasured cells that seem to be only the host with a little of the guest weren't counted."], "on HSE06": ["Our DFT code then relaxed the perfect cell and eight of the defect's structures in HSE06, on the same lattice but without dispersion forces. The perfect cell's atoms moved by up to 0.01 Å, which gained 0.00 eV, and the defect's structures were given the same moves beforehand. The valence-band top and the gap of 2.94 eV are HSE06's by our DFT code for the crystal's own cell, whose atoms were relaxed likewise, but on a k-mesh and with its symmetry kept. That hardly changed the gap.", "At each structure's end our DFT code searched for a lower electronic state, with the net spin free. The atoms were held in that search, so it can miss a state that is lower only once they have moved. For the states that count it found none more than 0.03 eV lower.", "At a charge of −2 the defect was also relaxed from the structure and spin that it has in DD-RSH-CAM, which gave the state that counts, whose gain on relaxing is from there.", "With r²SCAN+rVV10, VASP also relaxed the states that are stable or nearly so in a larger supercell, of 96 atoms whose images lie 14.2 Å apart, and corrected them likewise. That changed their energies by −0.05 eV at +3, +0.03 eV at +2, +0.06 eV at +1, +0.02 eV at 0 and 0.00 eV at −1. HSE06 wasn't run in that cell, and its energies at those charges are given the same changes. Any other charge takes the change of the nearest one that was repeated.", "As the Fermi level rises through the gap, the defect's charge goes from +3 to +2, then +1, then 0. (+3/+2) lies 0.12 eV above the valence-band top and 2.82 eV below the conduction-band bottom. (+2/+1) lies 0.73 eV above the valence-band top and 2.21 eV below the conduction-band bottom. (+1/0) lies 2.45 eV above the valence-band top and 0.49 eV below the conduction-band bottom. No negative state was found to be stable in the gap (though the crossing (0/−1) lies only 0.33 eV inside the conduction band).", "Counting from the valence-band top, the study from r²SCAN+rVV10's energies, in the same gap, has (+3/+2) at 0.22 eV; (+2/+1) at 0.81 eV; (+1/0) at 2.47 eV.", "At a charge of +3, it has 4 Se at 2.41 Å, where Zn had 4 Se at 2.47 Å. At a charge of +2, with one unpaired electron and 82% of the atoms' spin on one Nb, it has 4 Se at 2.46 Å, where Zn had 4 Se at 2.47 Å. At a charge of +1, with two unpaired electrons and 81% of the atoms' spin on one Nb, it has 4 Se at 2.54 Å, where Zn had 4 Se at 2.47 Å. At a charge of 0, with three unpaired electrons and 77% of the atoms' spin on one Nb, it has 4 Se at 2.61 Å, where Zn had 4 Se at 2.47 Å.", "The defect's own relaxation in HSE06 gained 0.02 eV at +3, 0.00 eV at +2, 0.02 eV at +1, 0.03 eV at 0, 0.02 eV at −1, 0.01 eV at −2 and 0.02 eV at −3.", "At a charge of +2 the defect can capture an electron from the conduction-band bottom, which frees 2.21 eV. The atoms then move, by 2.4 amu^½ Å in mass-weighted distance, and give 0.41 eV to phonons, so the emission peaks at 1.80 eV. Of that relaxation, 0.12 eV is the correction for the cell's size, mostly for the ions' polarisation beyond it. The motion and its forces are only those within the cell. By the forces that set off that motion, the phonons' mean energy is 30 meV, and so the Huang–Rhys factor is 14. That makes the band 0.26 eV wide at half its height in the cold, and 0.36 eV at 300 K. The two states' parabolas cross 2.0 eV up, which is the classical barrier to capture without light. Any error in HSE06's gap passes into these energies. Stiff modes rule the phonons' mean energy, so the Huang–Rhys factor is a lower bound. This isn't the light of a transition within Nb's own d or f shells, which wasn't calculated. This hybrid's light, as it's calculated here, wasn't checked against measurement.", "Where Nb has a partly filled d or f shell, its levels are less sure, since its starting structures and spins come from semilocal functionals, and a hybrid too can misplace such a shell. That near the valence-band top, and at so high a charge, (+3/+2) may not lie in the gap at all, given the error of the correction for the cell's size.", "HSE06 often makes so wide a gap too narrow, by a few tenths of an eV or, in the widest, by over 2 eV, so levels may lie further from one edge or both than is given, and one just inside the true gap may be missed."], "on DD-RSH-CAM": ["Our DFT code then relaxed the perfect cell and eight of the defect's structures in DD-RSH-CAM, on the same lattice but without dispersion forces. The perfect cell's atoms moved by up to 0.02 Å, which gained 0.04 eV, and the defect's structures were given the same moves beforehand. The valence-band top and the gap of 3.75 eV are DD-RSH-CAM's by our DFT code for the crystal's own cell, whose atoms were relaxed likewise, but on a k-mesh and with its symmetry kept. That widened the gap by 0.01 eV. DD-RSH-CAM's share of exact exchange falls from 100% at short range to 19% at long range, which is the inverse of the crystal's electronic permittivity, and is half way between at 0.4 Å.", "At each structure's end our DFT code searched for a lower electronic state, with the net spin free. The atoms were held in that search, so it can miss a state that is lower only once they have moved. At a charge of −2 the state that counts is that search's, with three unpaired electrons, and lies 0.52 eV below the state with one unpaired electron from which the search began, which is part of its gain on relaxing.", "With r²SCAN+rVV10, VASP also relaxed the states that are stable or nearly so in a larger supercell, of 96 atoms whose images lie 14.2 Å apart, and corrected them likewise. That changed their energies by −0.05 eV at +3, +0.03 eV at +2, +0.06 eV at +1, +0.02 eV at 0 and 0.00 eV at −1. DD-RSH-CAM wasn't run in that cell, and its energies at those charges are given the same changes. Any other charge takes the change of the nearest one that was repeated.", "As the Fermi level rises through the gap, the defect's charge goes from +3 to +2, then +1, then 0. (+3/+2) lies 0.34 eV above the valence-band top and 3.42 eV below the conduction-band bottom. (+2/+1) lies 0.93 eV above the valence-band top and 2.82 eV below the conduction-band bottom. (+1/0) lies 2.85 eV above the valence-band top and 0.91 eV below the conduction-band bottom. No negative state was found to be stable in the gap (though the crossing (0/−1) lies only 0.03 eV inside the conduction band).", "Counting from the valence-band top, the study from r²SCAN+rVV10's energies, in HSE06's gap of 2.9 eV, has (+3/+2) at 0.22 eV; (+2/+1) at 0.81 eV; (+1/0) at 2.47 eV. That puts (+3/+2) 2.72 eV, (+2/+1) 2.13 eV and (+1/0) 0.47 eV below HSE06's conduction-band bottom.", "At a charge of +3, it has 4 Se at 2.40 Å, where Zn had 4 Se at 2.47 Å. At a charge of +2, with one unpaired electron and 85% of the atoms' spin on one Nb, it has 4 Se at 2.47 Å, where Zn had 4 Se at 2.47 Å. At a charge of +1, with two unpaired electrons and 83% of the atoms' spin on one Nb, it has 4 Se at 2.54 Å, where Zn had 4 Se at 2.47 Å. At a charge of 0, with three unpaired electrons and 79% of the atoms' spin on one Nb, it has 4 Se at 2.61 Å, where Zn had 4 Se at 2.47 Å.", "The defect's own relaxation in DD-RSH-CAM gained 0.05 eV at +3, 0.01 eV at +2, 0.03 eV at +1, 0.04 eV at 0, 0.03 eV at −1, 0.61 eV at −2 and 0.04 eV at −3.", "At a charge of +2 the defect can capture an electron from the conduction-band bottom, which frees 2.82 eV. The atoms then move, by 2.5 amu^½ Å in mass-weighted distance, and give 0.42 eV to phonons, so the emission peaks at 2.40 eV. Of that relaxation, 0.12 eV is the correction for the cell's size, mostly for the ions' polarisation beyond it. The motion and its forces are only those within the cell. By the forces that set off that motion, the phonons' mean energy is 31 meV, and so the Huang–Rhys factor is 14. That makes the band 0.27 eV wide at half its height in the cold, and 0.36 eV at 300 K. The two states' parabolas cross 3.5 eV up, which is the classical barrier to capture without light. Any error in DD-RSH-CAM's gap passes into these energies. Stiff modes rule the phonons' mean energy, so the Huang–Rhys factor is a lower bound. This isn't the light of a transition within Nb's own d or f shells, which wasn't calculated. This hybrid's light, as it's calculated here, wasn't checked against measurement.", "Where Nb has a partly filled d or f shell, its levels are less sure, since its starting structures and spins come from semilocal functionals, and a hybrid too can misplace such a shell."]}, "run_times": ["HSE06 single point, with a search for lower states, in our DFT code, 2 runs (48 atoms): 129 to 233 s each on 8 vCPUs (AMD EPYC, Intel Xeon).", "HSE06 relaxation, with a search for lower states, in our DFT code, 9 runs (48 atoms): 86 to 1,399 s each on 8 vCPUs (AMD EPYC, Intel Xeon).", "HSE06 band edges of the host in our DFT code (4 atoms): 5 s on 16 vCPUs (AMD EPYC).", "HSE06 relaxation of the host's own cell in our DFT code (4 atoms): 27 s on 8 vCPUs (Intel Xeon).", "HSE06 band edges of the host in our DFT code (4 atoms): 19 s on 8 vCPUs (Intel Xeon).", "DD-RSH-CAM single point, with a search for lower states, in our DFT code, 2 runs (48 atoms): 221 to 279 s each on 8 vCPUs (AMD EPYC).", "DD-RSH-CAM relaxation, with a search for lower states, in our DFT code, 9 runs (48 atoms): 173 to 2,043 s each on 8 vCPUs (AMD EPYC, Intel Xeon).", "DD-RSH-CAM band edges of the host in our DFT code (4 atoms): 6 s on 16 vCPUs (AMD EPYC).", "DD-RSH-CAM relaxation of the host's own cell in our DFT code (4 atoms): 16 s on 8 vCPUs (Intel Xeon).", "DD-RSH-CAM band edges of the host in our DFT code (4 atoms): 14 s on 8 vCPUs (Intel Xeon).", "HSE06 single point of a reference in our DFT code, 2 runs (1 to 2 atoms): 15 to 20 s each on 8 vCPUs (AMD EPYC).", "r²SCAN+rVV10 single point, with a search for lower states, in our DFT code, 5 runs (48 atoms): 41 to 168 s each on 8 vCPUs (AMD EPYC, Intel Xeon).", "r²SCAN+rVV10 single point of a reference in our DFT code, 2 runs (1 to 2 atoms): 3 to 4 s each on 8 vCPUs (AMD EPYC).", "G₀W₀ of the host in our DFT code (4 atoms): 22 s on 16 vCPUs (Intel Xeon).", "G₀W₀ of a doped supercell in our DFT code (48 atoms): 125 s on 16 vCPUs (Intel Xeon)."]}